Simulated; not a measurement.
{"formula": "TlFeF4", "space_group": "C2/c", "property": "relaxed structure and formation energy", "method": {"name": "r²SCAN+U (U = 2.5 eV on Fe)", "program": "our DFT code", "known_error": "On oxides and halides with a U in our tests, it missed measured formation enthalpies by 0.03 eV per atom and volumes by 1% on average. Its competing phases and elements may have used any of our builds. Put on one zero, their energies agreed within 0.13 meV per atom in nine of ten, but about one magnetic run in fifty ended in another state."}, "notes": ["The values with spin–orbit coupling rest on a further run, with no atom moved and the spins started along c. All the others leave it out. In our tests on six compounds, our DFT code and VASP differed by 0.01 eV per atom on average in the coupling's effect on the formation energy.", "The hull is built from a list of measured and predicted phases of these elements, in the same method. Most of those were relaxed by a learned potential and then loosely by DFT, which in a few left the potential's cell as it was.", "The energies of the metals with a U, and of O₂, F₂ and Cl₂, each have a shift that is fitted to measured formation enthalpies.", "In our tests on fluorides of Cr and Co, the method favoured the metal's higher valence by about 0.2 eV per metal atom, which bears on the energy above the hull.", "A label such as F1 counts that element's sites, in the structure's order.", "The formation energy is relative to hcp Tl, Fe's fitted energy and F₂'s fitted energy.", "Our list of phases has no other structure of this formula, so none was compared.", "In our tests on five chlorides and bromides, the gap in r²SCAN with a U was up to 1.5 eV too narrow. We have tested no fluoride, whose gap may be several eV too narrow.", "r²SCAN+U can choose the wrong magnetic order, or give one to a crystal that really has none."], "structure": {"cell": {"a": 13.617, "b": 5.259, "c": 5.384, "beta": 110.25}, "sites": [["Tl", "4e", 0, 0.2342, 0.25], ["Fe", "4c", 0.25, 0.25, 0], ["F", "8f", 0.1081, 0.3484, 0.8985], ["F", "8f", 0.2158, 0.0514, 0.6718]], "relaxed_in": "r²SCAN+U (U = 2.5 eV on Fe)", "before_relaxation": {"source": "a calculated one from the Open Quantum Materials Database", "space_group": "C2/c", "cell": {"a": 13.075, "b": 5.085, "c": 5.311, "beta": 109.11}, "sites": [["Tl", "4e", 0, 0.2046, 0.25], ["Fe", "4c", 0.25, 0.25, 0], ["F", "8f", 0.1065, 0.3701, 0.9195], ["F", "8f", 0.2054, 0.0701, 0.6516]]}}, "values": {"formation_energy_eV_per_atom": -2.451, "energy_above_hull_meV_per_atom": 0, "band_gap_eV": 2.8, "gap_is_direct": true, "least_direct_gap_eV": 2.8, "density_g_per_cm3": 6.17, "volume_Å3_per_atom": 15.07, "magnetic_order": "antiferromagnetic", "kind_of_order_is_decided_in_this_method": true, "net_moment_μB_per_formula_unit": 0.0, "formation_energy_with_spin_orbit_eV_per_atom": -2.418, "band_gap_with_spin_orbit_eV": 2.79, "dimensions_of_bonding": 3, "is_polar": false, "nearest_neighbours_Å": {"Fe–F": 1.89, "Tl–F": 2.61}, "neighbours": {"Tl": "4 F (2 at 2.61 and 2 at 2.83 Å) [TlF₄, all to one side, with angles of 65, 70, 89 and 156°; 2 more F at 3.18 Å]", "Fe": "6 F (2 at 1.89, 2 at 1.96 and 2 at 1.97 Å) [FeF₆ octahedron]", "F1": "1 Fe at 1.89 Å and 2 Tl at 2.61 and 2.83 Å", "F2": "2 Fe at 1.96 and 1.97 Å (146° apart)"}, "shortest_distances_of_other_pairs_Å": {"Tl–Tl": 3.65, "Fe–Fe": 3.76}, "lowest_mixture_of_other_formulas": [{"formula": "Tl2FeF5", "space_group": "C2/c", "share_of_atoms": 0.667, "formation_energy_eV_per_atom": -2.321, "structure_is_by_analogy": true}, {"formula": "FeF3", "space_group": "R-3c", "share_of_atoms": 0.333, "formation_energy_eV_per_atom": -2.638, "structure_is_from": "the Materials Project"}], "energy_above_that_mixture_meV_per_atom": -24}, "notes_on_the_results": {"notes": ["DFT reaches this structure both by itself and after a learned potential has taken the relaxation's first steps. No distortion of lower symmetry was looked for, except any that an order of spins or orbitals brings, so the crystal may be unstable against one.", "Through its 4 F, Tl shares edges with 2 Tl, and corners with 4 Fe. Through its 6 F, Fe shares corners with 4 Tl and 4 Fe (Fe–F–Fe 146°).", "The relaxed crystal is itself among the listed phases, one built by analogy with a form of TlMnF₄.", "Occupations of the d shells' natural orbitals, out of 1 for each spin, with U = 2.5 eV on Fe: Fe, majority 0.99 × 5 and minority 0.22, 0.18, 0.09 × 2, 0.07.", "The band gap is direct, at the zone-boundary point k = (0.5, 0.5, 0). Here k is in the reciprocal axes of the conventional cell."]}, "run_times": {"relaxation_and_ground_state": ["The learned potential PET-OMat, first guess at the structure, which DFT may not use (12 atoms): 10 s on 4 vCPUs (AMD EPYC).", "Our DFT code, r²SCAN+U single point, 14 runs: from 6 s (12 atoms, 32 k-points, light settings) to 22 s (24 atoms, 16 k-points, spin-polarised, light settings) on 4 vCPUs, summing to 3.6 min.", "Our DFT code, r²SCAN+U single point (24 atoms, 24 k-points, spin-polarised, light settings): 10 s on 16 vCPUs (Intel Xeon).", "Our DFT code, r²SCAN+U relaxation, 5 runs (12 atoms, spin-polarised): from 7 s (36 k-points, 6 steps) to 18 s (60 k-points, 8 steps) on 16 vCPUs (Intel Xeon), summing to 69 s.", "Our DFT code, r²SCAN+U single point with band energies, 2 runs (12 atoms, 200 k-points, spin-polarised): 15 s (bands at 14 k-points) and 39 s (bands at 152 k-points) on 16 vCPUs (Intel Xeon).", "Our DFT code, r²SCAN+U single point with band energies (12 atoms, 32 k-points, bands at 15 k-points, spin-polarised): 11 s on 4 vCPUs (Intel Xeon).", "Our DFT code, r²SCAN+U+SOC single point with band energies (12 atoms, 32 k-points, bands at 15 k-points): 9 s on 16 vCPUs (Intel Xeon).", "Together these used 54 vCPU-minutes."]}}